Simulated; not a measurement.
{"formula": "LiCeSbO", "space_group": "P4/nmm", "property": "orbital make-up of the electronic states", "method": {"name": "r²SCAN, with Löwdin's projections of the states", "program": "our DFT code", "known_error": "In our tests on 61 crystals, our DFT code and VASP agreed within 0.05 eV on a centre and 1 point on a share nine times in ten, but another choice of orbitals often changes a share by 10 to 60% of itself, and typically moves a centre by 0.1 eV, or by 0.3 for an early metal's d and 0.7 for a metal's p."}, "notes": ["Our DFT code projects the states on free atoms' orbitals, made orthogonal by Löwdin's method, and our own script averages over energy, so counts and shares are approximate.", "A shell's centre is the mean energy of the middle 80% of its filled states, over all its element's atoms, and its marks are the means around their 10% and 90% points. Its count includes its share of the bonds, so a formally empty shell has one too.", "What a shell has below the lowest energy that is counted, as in the 2s bands of N, O and F, is left out, so its count can be short.", "Energies are from the Fermi level, and states are counted down to −12 eV, or −17 for Sb 5s. A shell may have gaps between its marks, so its centre is a mean and needn't be a level. Weight in a distant band can pull a mark far out, and the centre too.", "Densities of states are of both spins, and are converged to about 5%, except beside narrow peaks and in dips. Those at the Fermi level are averaged over about 0.1 eV, so beside a steep edge they take in its tail.", "The rest of the states lies in shells that aren't named, such as most elements' outer s, or in no orbital, as between the atoms. Most metals' empty p shells aren't projected on, so their neighbours' counts and shares take in part of that weight.", "The d shell of Ce is wide enough to take in part of the neighbours' states, so its weight in the filled states and at the Fermi level can be too high.", "These states are calculated without spin–orbit coupling, which would split Ce 4f and Sb 5p.", "The remaining notes are on the crystal's structure and ground state.", "r²SCAN leaves the 4f electron of trivalent Ce at the Fermi level, which can make an insulator a metal. A partly filled 4f shell has several states in r²SCAN, and a calculation can end in one that is up to 0.1 eV per atom above the lowest.", "r²SCAN can give a metal moments that are too large, or that the real one lacks, and can choose the wrong order."], "caution": "The crystal's structure or ground state is in some doubt; see the notes after the results.", "values": {"filled_shells": {"Ce 5d": {"electrons_per_atom": 1.5, "centre_eV": -4.18, "lower_mark_eV": -6.9, "upper_mark_eV": -1.1}, "Ce 4f": {"electrons_per_atom": 1.1, "centre_eV": -1.16, "lower_mark_eV": -4.5, "upper_mark_eV": -0.1}, "Sb 5s": {"electrons_per_atom": 1.6, "centre_eV": -8.76, "lower_mark_eV": -9.2, "upper_mark_eV": -7.3}, "Sb 5p": {"electrons_per_atom": 4.0, "centre_eV": -1.75, "lower_mark_eV": -3.0, "upper_mark_eV": -0.6}, "O 2p": {"electrons_per_atom": 4.6, "centre_eV": -4.72, "lower_mark_eV": -5.4, "upper_mark_eV": -3.6}}, "states_at_the_fermi_level_per_eV_per_atom": 0.58, "mean_states_per_eV_per_atom_in_ranges_from_the_fermi_level": {"−1.5 to 0 eV": 0.49, "−0.3 to 0 eV": 0.3, "0 to 0.3 eV": 0.57, "0 to 1.5 eV": 2.17}, "shares_at_the_fermi_level_percent": {"Ce 4f": 65, "Sb 5p": 25, "Ce 5d": 4, "O 2p": 2, "Sb 5s": 1, "the rest": 2}, "states_at_the_fermi_level_per_eV_per_atom_of_its_element": {"Ce 5d": 0.096, "Ce 4f": 1.52, "Sb 5s": 0.019, "Sb 5p": 0.59, "O 2p": 0.046}}, "structure": {"origin_choice": 2, "cell": {"a": 4.039, "c": 10.03}, "sites": [["Li", "2a", 0.75, 0.25, 0], ["Ce", "2c", 0.25, 0.25, 0.3808], ["Sb", "2c", 0.25, 0.25, 0.8073], ["O", "2b", 0.75, 0.25, 0.5]], "relaxed_in": "r²SCAN", "starting_structure": "a calculated one from the Alexandria database"}, "ground_state": {"method": "r²SCAN", "program": "our DFT code", "energy_above_hull_meV_per_atom": 34, "magnetic_order": "antiferromagnetic"}, "notes_on_the_results": {"notes": ["Within 1.5 eV of the Fermi level the density of states, per eV and atom and averaged over about 0.1 eV, is highest (5.05) at +1.05 eV. It stays above half of that from +0.88 to +1.38 eV. Within 1.5 eV of the Fermi level it is lowest (0.21) at −0.20 eV.", "The remaining notes are on the crystal's structure and ground state.", "In its magnetic order, a distortion strains the crystal by up to 2.1% and shifts atoms by up to 0.07 Å, which is averaged out in the structure that is given."]}, "run_times": {"this_property": ["Our DFT code, r²SCAN single point with density of states (16 atoms, 180 k-points, 952-point k-mesh for the density of states, spin-polarised): 1.9 min on 16 vCPUs (Intel Xeon)."]}}